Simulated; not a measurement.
{"formula": "CsKSrI4", "space_group": "I4mm", "property": "spin–orbit splittings at the band edges", "method": {"name": "r²SCAN with spin–orbit coupling", "program": "dft", "known_error": "In our tests on 11 semiconductors with no atom heavier than tellurium, r²SCAN's split-off energies were typically 5% under the measured ones (in Carrier and Wei, arXiv:cond-mat/0403409), while its gaps are usually too narrow, and its spin splittings have had only one test against measurement (Sakano et al., arXiv:1205.3005)."}, "notes": ["The bands, and so the gap, were made self-consistent with spin–orbit coupling, with no atom moved.", "Coordinates of k are in the reciprocal axes of the conventional cell.", "The remaining notes are on the crystal's structure and ground state.", "The gap of a halide in r²SCAN+rVV10 is typically 25 to 35% too narrow, by our tests.", "With spin–orbit coupling a gap in r²SCAN+rVV10 is usually too narrow, so it needn't be nearer the real one than the gap without."], "values": {"r²SCAN_gap_without_the_coupling_eV": 4.15, "r²SCAN_gap_with_the_coupling_eV": 4.0, "valence_top_at": "near k = (0.53, 0.46, 0.01)", "conduction_bottom_at": "Γ", "valence_spin_splitting_meV": 4, "valence_spin_splitting_coefficient_α_eV_Å": "under 0.05", "conduction_spin_splitting_meV": 0, "conduction_spin_splitting_coefficient_α_eV_Å": "under 0.05"}, "structure": {"cell": {"a": 6.287, "c": 18.553}, "sites": [["Cs", "2a", 0, 0, 0], ["K", "2a", 0, 0, 0.2712], ["Sr", "2a", 0, 0, 0.6316], ["I", "2a", 0, 0, 0.4581], ["I", "2a", 0, 0, 0.8043], ["I", "4b", 0, 0.5, 0.1407]], "relaxed_in": "r²SCAN+rVV10", "starting_structure": "a calculated one from the Alexandria database"}, "ground_state": {"method": "r²SCAN+rVV10", "program": "dft", "energy_above_hull_meV_per_atom": 100, "magnetic_order": "none"}, "notes_on_the_results": {"notes": ["Without the coupling, neither edge is a threefold level that lies clear of the other bands, so no split-off energy is given.", "Spins at the valence edge: the band's two branches lie 3.9 meV apart. The edge lies 0.050 Å⁻¹ from the zone-boundary point k = (0.5, 0.5, 0), where time reversal makes them meet, and under 1 meV higher than the band there. Near that point they have no splitting that is linear in k, or one with a coefficient under 0.05 eV Å. The fit gives about 0.042, which is too small to be resolved here.", "Spins at the conduction edge: the band's two branches lie within 1 meV of each other. Near Γ they have no splitting that is linear in k, or one with a coefficient under 0.05 eV Å. The fit gives about 0.019, which is too small to be resolved here."]}, "run_times": {"this_property": ["r²SCAN single point, 2 runs (7 atoms): 9 s (32 k-points) and 13 s (100 k-points) on 4 vCPUs (Intel Xeon).", "r²SCAN single point with band energies, 2 runs (7 atoms, 32 k-points): 16 s (bands at 14 k-points) and 24 s (bands at 40 k-points) on 4 vCPUs (Intel Xeon).", "r²SCAN+SOC single point with band energies (7 atoms, 32 k-points, with a search for the band edges over many further k-points): 19 s on 16 vCPUs (AMD EPYC).", "Together these used 9.2 vCPU-minutes."]}}